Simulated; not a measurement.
{"formula": "Y3IrO7", "space_group": "P2_1/m", "property": "electronic permittivity and Born charges", "method": {"name": "HSE06 perturbation theory, with the ions held, on the structure from r²SCAN, in its magnetic order", "program": "dft", "known_error": "In our tests of HSE06 on 15 magnetic insulators, beside four in which it gave no value or didn't finish, the electronic permittivity was typically 6% from the measured one, and no crystal's mean error was much over 10%, except in two compounds of Eu, whose values were 20 and 51% too high, but no tested crystal had a moment on a 4d or 5d metal."}, "notes": ["The indices and the reflectance, at normal incidence, hold well below the gap and above the vibrations, and the polarisability is by Clausius and Mossotti's relation. A single permittivity is a mean over directions, and the single index and the reflectance follow from the mean electronic permittivity. The principal indices are listed lowest first, and the birefringence is their spread.", "Tensors have x along a and y in the plane of a and b, and a Born tensor is that of the atom at its site's listed position, with a row for each direction of the field. An element's sites are numbered in the structure's order.", "The values leave out spin–orbit coupling.", "The remaining notes are on the crystal's structure and ground state.", "The magnetic orders were compared without spin–orbit coupling, which is strong on Ir, and can change which is lowest.", "r²SCAN can choose the wrong magnetic order, or give one to a crystal that really has none."], "caution": "Some of these results are doubtful; see the notes after them.", "structure": {"cell": {"a": 6.305, "b": 7.321, "c": 6.462, "beta": 109.96}, "sites": [["Y", "2a", 0, 0, 0], ["Y", "2e", 0.0705, 0.25, 0.5172], ["Y", "2e", 0.5177, 0.25, 0.0634], ["Ir", "2d", 0.5, 0, 0.5], ["O", "2e", 0.1476, 0.25, 0.8774], ["O", "2e", 0.4067, 0.25, 0.3967], ["O", "2e", 0.8949, 0.25, 0.1601], ["O", "4f", 0.1892, 0.5393, 0.4572], ["O", "4f", 0.4221, 0.535, 0.1746]], "relaxed_in": "r²SCAN", "starting_structure": "a guess, made by putting other elements into another crystal's structure, and relaxing or resizing it with learned potentials"}, "values": {"electronic_permittivity": 5.06, "refractive_index": 2.25, "principal_refractive_indices": [2.179, 2.276, 2.289], "birefringence": 0.11, "reflectance_below_the_gap": 0.148, "electronic_polarisability_Å3_per_formula_unit": 19.2, "electronic_permittivity_tensor": [[5.21, 0, 0.11], [0, 5.18, 0], [0.11, 0, 4.77]], "born_charges_e": [{"site": "Y1", "mean": 3.97, "tensor": [[3.75, -0.11, 0.73], [0.16, 4.28, 0.24], [0.6, -0.09, 3.87]]}, {"site": "Y2", "mean": 4.25, "tensor": [[5.17, 0, -0.64], [0, 3.68, 0], [-0.01, 0, 3.91]]}, {"site": "Y3", "mean": 3.99, "tensor": [[4.12, 0, -0.33], [0, 3.69, 0], [-0.78, 0, 4.15]]}, {"site": "Ir", "mean": 5.45, "tensor": [[6.37, 0.17, 0.45], [-0.08, 5.03, -1.52], [0.46, -0.1, 4.95]]}, {"site": "O1", "mean": -2.7, "tensor": [[-2.76, 0, -0.24], [0, -2.42, 0], [0.04, 0, -2.9]]}, {"site": "O2", "mean": -2.22, "tensor": [[-1.55, 0, 0.16], [0, -4.26, 0], [0.1, 0, -0.84]]}, {"site": "O3", "mean": -2.72, "tensor": [[-2.81, 0, 0.01], [0, -2.44, 0], [-0.28, 0, -2.92]]}, {"site": "O4", "mean": -2.63, "tensor": [[-4.37, 0.16, -0.35], [0.55, -2.02, -0.06], [-0.32, -0.04, -1.49]]}, {"site": "O5", "mean": -2.39, "tensor": [[-1.78, -0.07, 0.28], [-0.09, -1.75, 0.32], [0.26, 0.25, -3.62]]}]}, "ground_state": {"method": "r²SCAN", "program": "dft", "energy_above_hull_meV_per_atom": 11, "magnetic_order": "antiferromagnetic"}, "notes_on_the_results": {"notes": ["Where the gap without exact exchange is narrow or closed, as it is here, HSE06's electronic permittivity can be far off.", "The structure's stability wasn't tested in HSE06. In r²SCAN a vibration at Γ is imaginary, at 65i cm⁻¹.", "The remaining notes are on the crystal's structure and ground state.", "The crystal's relaxation began in space group Cmcm with 22 atoms in the primitive cell, and didn't keep that symmetry.", "The crystal lies 11 meV per atom above another structure of this formula, one from Alexandria in space group Cmcm.", "Against the structure on which the magnetic orders were first compared, the lowest one's relaxation strains the crystal by up to 1.5% and shifts atoms by up to 0.13 Å.", "Without a U, the gap in r²SCAN of a compound with moments on an open d shell can be several times too narrow.", "By the formula's charges, its Ir has four 5d electrons, and in an octahedron spin–orbit coupling usually leaves such an ion with no moment (J = 0). So the real crystal may well have no moments on Ir, and no order of them. In our tests K₂OsBr₆ and Ba₂YIrO₆ kept their moments even with the coupling, though both are really non-magnetic (Warzanowski et al., doi:10.1103/PhysRevB.108.125120, 2023; and Hammerath et al., arXiv:1707.06027, 2017)."]}, "run_times": {"this_property": ["HSE06 single point (44 atoms, 16 k-points, spin-polarised): 2.3 min on 16 vCPUs (AMD EPYC).", "HSE06 DFPT permittivity and Born charges with their ground state (44 atoms, 16 k-points, spin-polarised): 86 min on 32 vCPUs (AMD EPYC).", "Together these used 47 vCPU-hours."]}}